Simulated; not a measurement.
{"material": "R-3m Bi(0001) on Fm-3m NbN(100)", "family": "joints between two conductors", "design": {"substrate": "NbN", "film": "Bi", "fit": 1}, "method": "One abrupt interface between two stoichiometric slabs in vacuum, at 0 K, with the film strained to the substrate. Indices are on the axes of each space group's standard setting. Each crystal was relaxed beforehand in r²SCAN+rVV10 in VASP. The learned potential PET-MAD ranked its faces and endings, and with D3 chose the arrangement, and but for magnetic metals and some other magnets set the film's thinning and inner displacements and each slab's far face, which DFT holds as they are. r²SCAN+rVV10 in our DFT code (PAW, 480 eV, dipole correction) relaxed up to 6 Å on each side of the interface, and the same atoms of each slab alone, for up to three pairs of endings. The values are those of the pair with the highest work of separation less the cost of its two cuts, which is the potential's less what the bare slabs gain in DFT.", "check_against_measurements": {"summary": "The works were compared with published values for 30 pairs. The 6 pairs of solid elements, whose values rest on estimated surface energies, were 0.27 J/m² off (root mean square), but the 24 of a metal on a carbide, nitride or boride, mostly measured as liquid drops and then raised by 28% (the median by which the solid metals' calculated surface energies exceed their liquids' measured surface tensions), were 1.3 J/m² too high on average, and their differences hardly beat predicting none (1.15 against 1.26 J/m²). The work functions of 41 faces, nearly all of elements, were 0.31 eV off, and 0.11 eV too low on average. Works between other compounds, and the distance, are unchecked. About a fifth of the library was added after this comparison: most of its magnets, ordered alloys and semimetals, every crystal of over 24 atoms, and those with Pr, Nd or a noble gas.", "properties": {"work of separation": {"bar": "missed, with an error in a change of 1.18 J/m², against a bar of 0.45 and 1.44 for predicting no change", "least_change_taken_as_resolved": "1.45 J/m²"}, "contact potential": {"bar": "missed, with an error in a change of 0.41 eV, against a bar of 0.30 and 0.82 for predicting no change", "least_change_taken_as_resolved": "0.45 eV"}}}, "warnings": ["Nothing tests how far the two crystals would react in time, or whether this interface could be grown. Other faces, endings or oxygen contents can give very different values."], "caution": "Some of these results are doubtful; see the notes after them.", "substrate": {"formula": "NbN", "space_group": "Fm-3m", "lattice_lengths_A": [4.404, 4.404, 4.404], "face": "(100)", "cells_in_the_ending": 1, "outer_planes_before_relaxing": "NbN, NbN at 2.2 Å", "on_the_relaxed_bare_face": "each element's outermost atom lies at a depth of 0.0 Å for N and 0.3 Å for Nb", "bare_work_function_eV": 3.16}, "film": {"formula": "Bi", "space_group": "R-3m", "lattice_lengths_A": [4.524, 4.524, 12.052], "face": "(0001)", "cells_in_the_ending": 1, "outer_planes_before_relaxing": "Bi, Bi at 1.6 Å", "note": "The lattice lengths are the unstrained crystal's, and the bare levels the strained film's.", "bare_work_function_eV": 4.05}, "fit": "5 cells of Bi(0001) on 9 of NbN(100), with [1-210] along [001], in 87.3 Å² and 138 atoms; the film is strained by +1.2% and −2.6% in the plane and +1.2% along its normal", "values": {"work_of_separation_J_per_m2": 0.73, "shortest_distance_across_A": 2.99, "contact_potential_eV": 0.89}, "standard_errors": {"contact_potential_eV": 0.07}, "definitions": {"work_of_separation_J_per_m2": "The energy to part the interface into two relaxed slabs, with the film still strained.", "shortest_distance_across_A": "The shortest distance between an atom of the substrate and one of the film.", "contact_potential_eV": "The film's work function less the substrate's, on the bare faces that join.", "standard_errors": "Rough allowances for tied endings, a field in a slab, charge in r²SCAN's bands or a semimetal's gap on the k-mesh. They aren't statistical, and leave out the method's own error."}, "search": ["the learned potential PET-MAD, with D3's dispersion, relaxed 32 placings, and has a work of separation of 0.74 J/m² for this one", "NbN ends, before relaxing and in one cell of its face, in NbN, NbN at 2.2 Å", "Bi ends, before relaxing and in one cell of its face, in Bi, Bi at 1.6 Å"], "other_endings": [], "bonding": "shortest distance across 2.99 Å (Bi–N, the film's atom first); contacts within 1.17 times their covalent radii and 0.7 Å of both atoms' shortest: Bi–Nb 5.7 per nm² at 3.09–3.56 Å", "structure": {"cell_A": [[3.114, 3.114, 0.0], [-15.571, 12.457, 0.0], [0.0, 0.0, 38.4]], "symbols": "Nb N Nb N Nb N Nb N Nb N Nb N Nb N Nb N Nb N Nb N Nb N Nb N Nb N Nb N Nb N Nb N Nb N Nb N Nb N Nb N Nb N Nb N Nb N Nb N Nb N Nb N Nb N Nb N Nb N Nb N Nb N Nb N Nb N Nb N Nb N Nb N Nb N Nb N Nb N Nb N Nb N Nb N Nb N Nb N Nb N Nb N Nb N Nb N Nb N Nb N Nb N Nb N Nb N Nb N Bi Bi Bi Bi Bi Bi Bi Bi Bi Bi Bi Bi Bi Bi Bi Bi Bi Bi Bi Bi Bi Bi Bi Bi Bi Bi Bi Bi Bi Bi", "substrate_atoms": 108, "positions_from_the_learned_potential_A": [[-10.89, 14.01, 7.49], [-12.45, 12.46, 7.22], [-12.46, 12.46, 9.42], [-10.9, 14.02, 9.6], [-10.9, 14.01, 11.77], [-12.46, 12.46, 11.77], [-12.65, 12.4, 13.92], [-10.89, 13.74, 13.96], [-10.97, 14.03, 16.19], [-12.35, 12.3, 16.1], [-12.52, 12.4, 18.19], [-10.86, 13.85, 18.39], [-7.78, 10.9, 7.49], [-9.34, 9.34, 7.22], [-9.34, 9.34, 9.42], [-7.78, 10.9, 9.6], [-7.79, 10.9, 11.77], [-9.34, 9.34, 11.77], [-9.32, 9.38, 13.94], [-7.63, 10.79, 13.98], [-7.89, 10.73, 16.22], [-9.4, 9.1, 16.13], [-9.3, 9.29, 18.23], [-7.78, 10.84, 18.45], [-10.89, 10.9, 7.49], [-9.34, 12.46, 7.22], [-9.34, 12.46, 9.42], [-10.9, 10.9, 9.6], [-10.9, 10.9, 11.77], [-9.34, 12.46, 11.77], [-9.34, 12.17, 13.9], [-11.08, 10.79, 13.91], [-10.74, 10.8, 16.09], [-9.31, 12.48, 16.09], [-9.35, 12.29, 18.18], [-10.92, 10.8, 18.25], [-4.67, 7.79, 7.49], [-6.22, 6.23, 7.22], [-6.23, 6.23, 9.42], [-4.67, 7.79, 9.6], [-4.67, 7.79, 11.77], [-6.23, 6.23, 11.77], [-6.06, 6.28, 13.94], [-4.49, 7.84, 14.0], [-4.77, 7.63, 16.24], [-6.38, 6.1, 16.15], [-6.17, 6.16, 18.29], [-4.67, 7.72, 18.45], [-7.78, 7.79, 7.49], [-6.22, 9.34, 7.22], [-6.23, 9.34, 9.42], [-7.78, 7.79, 9.6], [-7.79, 7.79, 11.77], [-6.23, 9.34, 11.77], [-6.19, 9.14, 13.88], [-7.83, 7.68, 14.0], [-7.72, 7.76, 16.29], [-6.18, 9.32, 16.14], [-6.28, 9.24, 18.32], [-7.8, 7.68, 18.48], [-1.55, 4.67, 7.49], [-3.11, 3.12, 7.22], [-3.11, 3.12, 9.42], [-1.56, 4.67, 9.6], [-1.56, 4.67, 11.77], [-3.11, 3.11, 11.77], [-2.96, 3.1, 13.93], [-1.5, 4.77, 13.98], [-1.54, 4.51, 16.19], [-3.25, 3.11, 16.11], [-3.05, 3.03, 18.19], [-1.61, 4.67, 18.39], [-4.67, 4.67, 7.49], [-3.11, 6.23, 7.22], [-3.11, 6.23, 9.42], [-4.67, 4.67, 9.6], [-4.67, 4.67, 11.77], [-3.11, 6.23, 11.77], [-3.22, 6.12, 13.91], [-4.71, 4.5, 13.94], [-4.68, 4.77, 16.15], [-3.02, 6.22, 16.11], [-3.17, 6.15, 18.2], [-4.65, 4.56, 18.31], [-14.01, 14.01, 7.49], [-15.56, 12.46, 7.22], [0.0, 0.0, 9.42], [1.56, 1.56, 9.6], [1.56, 1.56, 11.77], [3.11, 3.11, 11.77], [-12.46, 15.32, 13.93], [1.35, 1.49, 13.96], [-13.89, 13.9, 16.19], [-0.05, 0.06, 16.13], [-12.4, 15.38, 18.26], [-14.05, 13.94, 18.39], [-1.55, 1.56, 7.49], [0.01, 3.12, 7.22], [0.0, 3.12, 9.42], [-1.56, 1.56, 9.6], [-1.56, 1.56, 11.77], [0.0, 3.11, 11.77], [-0.2, 3.03, 13.93], [-1.6, 1.32, 13.95], [-1.59, 1.64, 16.18], [0.12, 3.03, 16.13], [-0.12, 3.1, 18.25], [-1.56, 1.46, 18.38], [-2.86, 5.83, 31.18], [-3.47, 3.32, 29.57], [-5.28, 5.13, 27.0], [-2.76, 5.73, 25.38], [-4.62, 7.59, 23.06], [-5.38, 5.22, 21.31], [-1.62, 1.47, 31.18], [0.89, 2.08, 29.57], [-0.92, 3.88, 27.0], [-1.54, 1.38, 25.37], [-3.33, 3.21, 22.61], [-0.62, 3.62, 21.25], [-12.83, 12.69, 31.18], [-10.32, 13.29, 29.57], [-12.13, 15.09, 27.0], [-12.72, 12.58, 25.39], [1.08, 1.9, 23.04], [-12.04, 15.02, 21.37], [-8.47, 11.44, 31.18], [-9.07, 8.93, 29.57], [-10.89, 10.73, 27.0], [-8.38, 11.34, 25.39], [-10.16, 13.11, 22.94], [-10.77, 10.6, 21.3], [-7.22, 7.08, 31.18], [-4.71, 7.68, 29.57], [-6.53, 9.49, 27.0], [-7.13, 6.98, 25.4], [-8.95, 8.8, 22.98], [-6.42, 9.39, 21.4]], "relaxed_positions_A": [[-10.89, 14.01, 7.49], [-12.45, 12.46, 7.22], [-12.46, 12.46, 9.42], [-10.9, 14.02, 9.6], [-10.9, 14.01, 11.77], [-12.46, 12.46, 11.77], [-12.5, 12.6, 13.92], [-10.76, 13.96, 13.97], [-11.02, 14.03, 16.17], [-12.42, 12.31, 16.1], [-12.48, 12.55, 18.16], [-10.84, 13.99, 18.42], [-7.78, 10.9, 7.49], [-9.34, 9.34, 7.22], [-9.34, 9.34, 9.42], [-7.78, 10.9, 9.6], [-7.79, 10.9, 11.77], [-9.34, 9.34, 11.77], [-9.32, 9.5, 13.91], [-7.61, 10.87, 14.01], [-7.83, 10.78, 16.26], [-9.4, 9.21, 16.1], [-9.35, 9.44, 18.22], [-7.78, 10.98, 18.54], [-10.89, 10.9, 7.49], [-9.34, 12.46, 7.22], [-9.34, 12.46, 9.42], [-10.9, 10.9, 9.6], [-10.9, 10.9, 11.77], [-9.34, 12.46, 11.77], [-9.31, 12.25, 13.9], [-11.05, 10.89, 13.94], [-10.77, 10.86, 16.14], [-9.32, 12.51, 16.13], [-9.35, 12.41, 18.2], [-10.96, 10.93, 18.34], [-4.67, 7.79, 7.49], [-6.22, 6.23, 7.22], [-6.23, 6.23, 9.42], [-4.67, 7.79, 9.6], [-4.67, 7.79, 11.77], [-6.23, 6.23, 11.77], [-6.09, 6.41, 13.9], [-4.51, 7.95, 14.01], [-4.72, 7.69, 16.24], [-6.4, 6.25, 16.11], [-6.12, 6.17, 18.29], [-4.67, 7.82, 18.43], [-7.78, 7.79, 7.49], [-6.22, 9.34, 7.22], [-6.23, 9.34, 9.42], [-7.78, 7.79, 9.6], [-7.79, 7.79, 11.77], [-6.23, 9.34, 11.77], [-6.18, 9.23, 13.91], [-7.84, 7.8, 13.98], [-7.77, 7.85, 16.29], [-6.16, 9.35, 16.16], [-6.33, 9.43, 18.33], [-7.79, 7.8, 18.46], [-1.55, 4.67, 7.49], [-3.11, 3.12, 7.22], [-3.11, 3.12, 9.42], [-1.56, 4.67, 9.6], [-1.56, 4.67, 11.77], [-3.11, 3.11, 11.77], [-2.95, 3.13, 13.94], [-1.57, 4.85, 13.98], [-1.54, 4.59, 16.19], [-3.26, 3.19, 16.11], [-3.05, 3.12, 18.17], [-1.55, 4.72, 18.44], [-4.67, 4.67, 7.49], [-3.11, 6.23, 7.22], [-3.11, 6.23, 9.42], [-4.67, 4.67, 9.6], [-4.67, 4.67, 11.77], [-3.11, 6.23, 11.77], [-3.23, 6.29, 13.92], [-4.66, 4.65, 13.97], [-4.73, 4.87, 16.21], [-3.0, 6.26, 16.13], [-3.12, 6.2, 18.21], [-4.62, 4.61, 18.42], [-14.01, 14.01, 7.49], [-15.56, 12.46, 7.22], [0.0, 0.0, 9.42], [1.56, 1.56, 9.6], [1.56, 1.56, 11.77], [3.11, 3.11, 11.77], [-12.47, 15.39, 13.92], [1.37, 1.56, 13.96], [-13.87, 14.02, 16.17], [-0.01, 0.15, 16.11], [-12.4, 15.52, 18.24], [-14.03, 14.06, 18.41], [-1.55, 1.56, 7.49], [0.01, 3.12, 7.22], [0.0, 3.12, 9.42], [-1.56, 1.56, 9.6], [-1.56, 1.56, 11.77], [0.0, 3.11, 11.77], [-0.2, 3.13, 13.91], [-1.57, 1.4, 13.95], [-1.57, 1.72, 16.18], [0.14, 3.12, 16.1], [-0.04, 3.17, 18.23], [-1.52, 1.56, 18.4], [-2.76, 5.99, 31.22], [-3.36, 3.48, 29.6], [-5.18, 5.29, 27.04], [-2.65, 5.87, 25.4], [-4.49, 7.73, 23.06], [-5.27, 5.41, 21.26], [-1.51, 1.63, 31.22], [1.0, 2.24, 29.6], [-0.82, 4.04, 27.04], [-1.44, 1.55, 25.39], [-3.25, 3.31, 22.51], [-0.5, 3.68, 21.26], [-12.73, 12.85, 31.22], [-10.21, 13.45, 29.6], [-12.03, 15.25, 27.04], [-12.61, 12.72, 25.42], [1.21, 1.98, 23.07], [-11.92, 15.12, 21.38], [-8.37, 11.6, 31.22], [-8.97, 9.09, 29.6], [-10.78, 10.89, 27.04], [-8.27, 11.49, 25.41], [-10.0, 13.28, 22.93], [-10.58, 10.75, 21.3], [-7.12, 7.24, 31.22], [-4.61, 7.84, 29.6], [-6.42, 9.65, 27.04], [-7.02, 7.13, 25.43], [-8.82, 8.94, 22.99], [-6.28, 9.51, 21.42]], "largest_force_eV_per_A": 0.082}, "notes_on_the_results": {"warnings": ["Bi has few states at its Fermi level, which its faces, strain or doping can therefore move, and it's calculated without spin–orbit coupling. On this k-mesh its slab shows a gap of 0.14 eV, within which that level is unsure, and the standard errors allow half of it."]}, "run_times": ["structure search with the learned potential PET-MAD and D3 (138 atoms): 320 s on 16 vCPUs (AMD EPYC).", "r²SCAN+rVV10 relaxation of a slab in our DFT code, 4 runs (30 to 138 atoms): 61 to 1,983 s each on 16 vCPUs (Intel Xeon).", "r²SCAN+rVV10 single point of a slab in our DFT code (138 atoms): 208 s on 60 vCPUs (AMD EPYC).", "r²SCAN+rVV10 single point of a slab in our DFT code, 2 runs (30 to 108 atoms): 59 to 168 s each on 16 vCPUs (Intel Xeon)."]}